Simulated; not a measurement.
{"reaction": "SiH3Me → SiH3 + Me", "what": "Loss of Me from methylsilane as a radical, in the gas", "ligands": {"Me": "methyl"}, "about": "Each species is calculated as one uncharged molecule in vacuum, in its lowest form found, whatever its form in a real solid, liquid or vapour. Molecules are chosen to fill series, and some have never been made.", "series": ["Loss of Me from MH3Me as a radical, in the gas", "Loss of X from SiH3X as a radical, in the gas", "Loss of Me from SiMeZ3 as a radical, in the gas", "Loss of Me from SiMeₙH₄₋ₙ as a radical, in the gas"], "method": {"program": "The DFT code, in Gaussian basis sets, with all electrons and scalar relativity (X2C).", "structures": "Shapes, conformers and spins were searched with the learned potential OrbMol-v2. The lowest few of each spin were then relaxed in PBE0-D3(BJ), which also gave the harmonic vibrations. That used x2c-TZVPPall on C and H, and the energies' basis on other atoms.", "energies": "Single points on those structures, each with a search for lower electronic states, in x2c-TZVPPall (quadruple zeta from K on) with added diffuse functions, and with no counterpoise correction. Open shells are unrestricted, and so is a singlet where that lowers it. Each species has the spin that is lowest in ωB97M-V, which is the main method. ωB97M(2) is a double hybrid.", "CCSD(T)": "On restricted Hartree–Fock orbitals, in x2c-TZVPPall, plus MP2's change on going to x2c-QZVPPall with added diffuse functions. Hf to Hg instead have cc-pwCVTZ-PP and cc-pwCVQZ-PP, with core potentials. The valence is correlated, with any shells just under it, and the rest is frozen. It isn't extrapolated to a complete basis.", "thermal_terms": "An ideal gas at 1 bar, of rigid rotors with PBE0-D3(BJ)'s unscaled harmonic vibrations. The entropy of modes under about 100 cm⁻¹ is damped by Grimme's formula. Only one conformer counts, so entropies and free energies of floppy molecules are rough. All the methods share these terms, and the spin–orbit shift.", "charges_and_bond_orders": "Intrinsic charges and spin populations come from the DFT code's own form of intrinsic atomic orbitals, and bond orders are Wiberg–Mayer indices in similar orbitals.", "spin_orbit_coupling": "Only degenerate radicals' first-order lowering is counted, from their PBE0 orbitals, or for a free atom from the DFT code's built-in PBE atom."}, "check_against_measurements": "On 36 measured main-group bond enthalpies (nearly all to H, halogens or alkyls, and none of them to Ga or In), ωB97M-V is off by a mean of 10 kJ/mol (3.1%), and passes the marks that were set beforehand. Its changes between like molecules are 18% off, and 40 of the 40 clear ones have the right sign. The other methods' mean errors are PBE0-D3(BJ) 4.7% on 39, r²SCAN-D4 5.4% on 39, ωB97M(2) 3.3%, CCSD(T) 3.3% on 38. Cases that the two ωB97M functionals were probably fitted to don't count for those.", "check_of_the_search": "Of 139 random reactions that were searched again, with 2.5 times the effort and other random starts, 0 of 263 species and 2 of 32 saddles came out over 4 kJ/mol lower. The largest fall in a barrier was 41 kJ/mol (13%). The reaction enthalpies moved by a mean of 0.1 kJ/mol (0.04%). That leaves out 1 whose repeat hadn't ended.", "products_less_reactants": {"enthalpy_at_298_K_kJ_per_mol": {"ωB97M-V": 377.2, "PBE0-D3(BJ)": 359.3, "r²SCAN-D4": 341.8, "ωB97M(2)": 376.8, "CCSD(T)": 366.8}, "agreement": "The 5 values agree on its sign. They span 35 kJ/mol, or 9% of ωB97M-V's.", "its_parts_kJ_per_mol": {"ωB97M-V electronic energy": 395.8, "spin–orbit shift": 0.0, "PBE0-D3(BJ) zero-point energy": -26.1, "heating to 298 K": 7.4}, "PBE0-D3(BJ)_entropy_at_298_K_J_per_mol_K": 156, "ωB97M-V_Gibbs_energy_at_1_bar_kJ_per_mol": {"298 K": 331, "500 K": 298, "700 K": 266}, "D3(BJ)_dispersion's_part_of_PBE0's_value_kJ_per_mol": 4.5}, "the_broken_bond_in_PBE0-D3(BJ)": {"ligand": "Me", "distances_Å": {"Si–C": 1.87}, "bond_order": 0.95, "relaxed_force_constant_N_per_m": 289, "ligand's_intrinsic_charge_e": -0.27, "ligand's_Bader_charge_e": -0.68, "electronic_energy_to_part_the_unrelaxed_fragments_kJ_per_mol": 414, "their_relaxation_afterwards_kJ_per_mol": {"the rest": -2, "the ligand": -35}}, "ceilings_on_the_rate": {"method": "A rough ceiling, as no path was searched: the equilibrium constant, times the rate at which the two products would rejoin if every collision of hard spheres 5 Å across did so, and at most kT/h. A barrier to rejoining, a change of spin or the need to line up makes the real rate lower, perhaps by powers of ten. It's the forward rate alone, in the high-pressure limit, so a small molecule at a reactor's pressure can be far slower, and a surface far faster. The rates aren't checked against measurements, and an error of 10 kJ/mol changes one 8-fold at 300 °C. The methods share their entropies, whose error can be tenfold too, and isn't in the spread.", "200 °C": {"log10_of_the_rate_per_s": {"ωB97M-V": -23.3, "PBE0-D3(BJ)": -21.4, "r²SCAN-D4": -19.4, "ωB97M(2)": -23.3, "CCSD(T)": -22.2}, "spread_across_methods_in_powers_of_ten": 3.9, "in_ωB97M-V": {"set_by": "the products' parting", "ΔH_kJ_per_mol": 378, "log10_of_the_prefactor_of_exp(−ΔH/RT)_per_s": 18.4}}, "300 °C": {"log10_of_the_rate_per_s": {"ωB97M-V": -16.1, "PBE0-D3(BJ)": -14.5, "r²SCAN-D4": -12.9, "ωB97M(2)": -16.1, "CCSD(T)": -15.2}, "spread_across_methods_in_powers_of_ten": 3.2, "in_ωB97M-V": {"set_by": "the products' parting", "ΔH_kJ_per_mol": 378, "log10_of_the_prefactor_of_exp(−ΔH/RT)_per_s": 18.4}}, "400 °C": {"log10_of_the_rate_per_s": {"ωB97M-V": -11.0, "PBE0-D3(BJ)": -9.6, "r²SCAN-D4": -8.3, "ωB97M(2)": -11.0, "CCSD(T)": -10.2}, "spread_across_methods_in_powers_of_ten": 2.7, "in_ωB97M-V": {"set_by": "the products' parting", "ΔH_kJ_per_mol": 378, "log10_of_the_prefactor_of_exp(−ΔH/RT)_per_s": 18.3}}}, "species": [{"species": "SiH3Me", "name": "methylsilane", "formula": "CH6Si", "spin": "singlet", "starts_relaxed": {"by the learned potential": 16, "by DFT, until clearly higher": 3}, "in_PBE0-D3(BJ)": {"bonds_to_the_centre": [{"ligand": "H", "count": 3, "distances_Å": {"Si–H": 1.487}, "bond_order": 0.96, "relaxed_force_constant_N_per_m": 280, "ligand's_intrinsic_charge_e": -0.13}, {"ligand": "Me", "count": 1, "distances_Å": {"Si–C": 1.87}, "bond_order": 0.95, "relaxed_force_constant_N_per_m": 289, "ligand's_intrinsic_charge_e": -0.27}], "angles_degrees": {"C–Si–H": [111], "H–Si–H": [108]}, "centre's_charge_e": {"intrinsic": 0.65, "Bader": 2.72}, "dipole_moment_D": 0.82, "highest_filled_level_eV": -9.23, "orbital_gap_eV": 9.03, "zero_point_energy_kJ_per_mol": 159.6, "entropy_at_298_K_J_per_mol_K": 255, "strongest_harmonic_infrared_bands_[cm⁻¹,km/mol]": [[515, 17], [880, 124], [934, 200], [951, 71], [2213, 326]], "atoms_Å": "Si 0.000 0.000 0.000; H 0.834 -1.147 -0.449; H -0.952 0.337 -1.092; H -0.787 -0.435 1.185; C 1.072 1.473 0.422; H 1.771 1.227 1.223; H 1.650 1.793 -0.446; H 0.460 2.315 0.752"}}, {"species": "SiH3", "name": "silyl radical", "formula": "H3Si", "spin": "doublet", "⟨S²⟩_in_ωB97M-V": 0.751, "starts_relaxed": {"by the learned potential": 16, "by DFT, until clearly higher": 3}, "in_PBE0-D3(BJ)": {"bonds_to_the_centre": [{"ligand": "H", "count": 3, "distances_Å": {"Si–H": 1.485}, "bond_order": 0.98, "relaxed_force_constant_N_per_m": 282, "ligand's_intrinsic_charge_e": -0.1}], "angles_degrees": {"H–Si–H": [111]}, "centre's_charge_e": {"intrinsic": 0.3, "Bader": 2.0}, "centre's_intrinsic_spin_population": 1.01, "dipole_moment_D": 0.01, "highest_filled_level_eV": -6.4, "orbital_gap_eV": 3.84, "zero_point_energy_kJ_per_mol": 55.4, "entropy_at_298_K_J_per_mol_K": 217, "strongest_harmonic_infrared_bands_[cm⁻¹,km/mol]": [[746, 54], [925, 114], [2195, 7], [2235, 209]], "atoms_Å": "Si 0.000 0.000 0.000; H 1.078 -0.775 -0.666; H 0.330 1.447 0.047; H -0.283 -0.531 1.358"}}, {"species": "Me", "name": "methyl radical", "formula": "CH3", "smiles": "[CH3]", "spin": "doublet", "⟨S²⟩_in_ωB97M-V": 0.753}], "run_times": ["search over shapes, conformers and spins, with the learned potential OrbMol-v2, 3 runs (4 to 8 atoms): 11 to 19 s each on 4 vCPUs (AMD EPYC).", "PBE0-D3(BJ) relaxations and vibrations, in the DFT code, 3 runs (4 to 8 atoms): 10 to 16 s each on 4 vCPUs (AMD EPYC, Intel Xeon).", "single points in four functionals, with PBE0's charges and bond orders, in the DFT code, 3 runs (4 to 8 atoms): 11 to 23 s each on 4 vCPUs (AMD EPYC).", "CCSD(T) in a triple-zeta basis, and MP2 in a quadruple-zeta one, in the DFT code (8 atoms): 5 s on 8 vCPUs (AMD EPYC).", "CCSD(T) in a triple-zeta basis, and MP2 in a quadruple-zeta one, in the DFT code, 2 runs (4 atoms): 4 s each on 4 vCPUs (AMD EPYC).", "PBE0-D3(BJ) single points of the two unrelaxed fragments, in the DFT code (4 atoms): 3 s on 4 vCPUs (AMD EPYC)."]}